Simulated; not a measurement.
{"compound": "Os(C20H28)", "formula": "C20H28Os", "g_per_mol": 458.7, "ligands_with_charges_guessed_from_their_bond_lengths": {"C20H28": "CC(C)(C)C([c-]1cccc1)C([c-]1cccc1)C(C)(C)C, bound by 10 C in the start"}, "crystal": "This packing is hypothetical. The start is the measured structure of Ru(C20H28) (at 100 K, David E. Herbert et al., 2010, doi:10.1021/ja9087049; COD 4101880), with its Ru replaced by Os. A real crystal of the compound, if there is one, may pack or join in another way, which would probably make it less volatile. As it's used here, it's in Pbca and is made of molecules, with 8 C20H28Os in a primitive cell.", "method": "Plane-wave PAW DFT in VASP 6.6.1, at 520 eV, without spin–orbit coupling. rev-vdW-DF2 relaxed the crystal, with its cell and in its starting symmetry unless a mode at Γ proved clearly unstable, and the free molecule. r²SCAN-D4, r²SCAN+rVV10 and, in all but the dearest crystals, PBE0-D4 are single points on those structures. The compound is taken to stay this crystal and to evaporate whole: melting, other crystal forms, the loss of a ligand and decomposition weren't calculated, so a value doesn't show that it can be sublimed. Each molecule is in a cube that keeps it over 9 Å from its images, with a dipole correction. The crystal's k-mesh is 2×1×1 for its energies, in a primitive cell of 8.6×15.3×24.6 Å, and repeats over at least 10.5 Å for its relaxation. PBE0's exact exchange is cut off at 7 Å in both phases. No larger or smaller molecule was tried in the vapour. Its vibrations weren't calculated, so it has no vapour pressure, and the crystal's stability is untested.", "known_errors": ["In a check against measurements, rev-vdW-DF2 met our marks for enthalpies and temperatures, but missed our mark for changes between like compounds. They're mostly halides, carbonyls, cyclopentadienyls and β-diketonates, with no amide or alkoxide. Some vibrations, single points and gases' shapes were redone after its first scores.", "On 69 measured crystals the enthalpy's mean error was 13% in rev-vdW-DF2, 13% in r²SCAN-D4, 19% in r²SCAN+rVV10 and 11% in PBE0-D4, with biases of +8%, +3%, +17% and +3%. Part of that is the measurements', as two of one compound differ by 13% on average, in the 39 that have several. In rev-vdW-DF2 the change between 92 like pairs was off by 14 kJ/mol (81% of its mean size), with the right sign in 40 of the 53 changes of 10 kJ/mol or more.", "On 29, the kelvins at which a measured pressure is reached were off by 8%, 12%, 8% and 12%, in that order of methods, and the pressures by a mean 1.0, 1.6, 1.0 and 1.7 powers of ten. For the 16 metal-organics, hypothetical packings included, log10 of the calculated pressure over the measured one averaged +1.2, +1.9, +0.1 and +2.4, and 9 M(acac)3's entropies of sublimation were 12 to 20% too high, which r²SCAN+rVV10's high enthalpies offset.", "Hypothetical packings were off by 24% in 25 enthalpies and 15% in 6 temperatures, in rev-vdW-DF2. The worst temperature, ZrBr4's, was off by -44%.", "A second DFT program, our DFT code, repeated 44 early crystals' static energies on the same structures. It differed by a mean 1.5% in r²SCAN+rVV10, but was always lower in rev-vdW-DF2: by 4 to 7% for compounds with carbon, and by up to 18% for halides.", "In small crystals, 680 eV (six tested) or finer grids (five) moved the static energies by 0.6% at most. Another 3 Å on the least vacuum and the mesh's least repeat (eleven) moved them by up to 0.3%, or 2% in SbI3. A larger cell for the vibrations moved six crystals' entropies by up to 1.6%, and their lowest optical modes by up to 7%, but in 39 whose first cell had forces of over 0.04 eV/Å it moved the entropy by up to 6%, and in 17 of those a low mode by 10 to 58%. ", "For a random 30 early molecules of over 35 atoms, a longer search of the gas's shapes, from another seed, gained at most 0.6 kJ/mol (0.3% of the static energy). "], "spin": {"net_unpaired_electrons": "0", "about": "No other spin of the crystal's own molecule was calculated."}, "sublimation": [{"change": "Os(C20H28), crystal → Os(C20H28), gas", "static_energy_kJ_per_mol": {"rev-vdW-DF2": 131.6, "r²SCAN-D4": 116.1, "r²SCAN+rVV10": 137.3, "PBE0-D4": 111.5, "range": "25.8 kJ/mol, 21% of their mean size"}, "enthalpy_at_298_K_kJ_per_mol_guessed_as_2RT_less": {"rev-vdW-DF2": 126.7, "r²SCAN-D4": 111.1, "r²SCAN+rVV10": 132.3, "PBE0-D4": 106.5, "range": "25.8 kJ/mol, 22% of their mean size"}}], "parts_of_the_first_static_energy_kJ_per_mol": {"parting_the_rigid_molecules_in_rev-vdW-DF2": 133.7, "their_relaxing_in_the_gas_in_rev-vdW-DF2": -2.0, "the_D4_term_of_r²SCAN-D4": 77.5, "the_D4_term_of_PBE0-D4": 123.4}, "in_rev-vdW-DF2": {"mean_bonds_Å": {"relaxed_crystal": {"Os–C": 2.181}, "gas": {"Os–C": 2.181}}, "crystal": {"density_g_per_cm3": 1.887, "short_contacts_between_molecules_Å": {"H···H": 2.14, "C···H": 2.78, "C···C": 3.62, "Os···C": 3.95}, "space_group": "Pbca", "hall_symbol": "-P 2ac 2ab", "cell_Å_and_degrees": [8.601, 24.585, 15.273, 90.0, 90.0, 90.0], "fractional_sites": "Os 0.3864 0.6081 0.3562; C 0.0446 0.5711 0.6228; C 0.9102 0.6598 0.5805; C 0.8869 0.5776 0.4889; C 0.4349 0.6196 0.6312; C 0.2478 0.6910 0.6812; C 0.4807 0.7191 0.6041; C 0.1401 0.6274 0.4877; C 0.2695 0.6725 0.5153; C 0.0007 0.6098 0.5477; C 0.3567 0.6736 0.6060; C 0.2661 0.5340 0.3020; C 0.3780 0.5176 0.3668; C 0.4646 0.6835 0.2890; C 0.5932 0.6622 0.3388; C 0.1583 0.5705 0.3432; C 0.3380 0.5438 0.4486; C 0.3387 0.6945 0.3492; C 0.5449 0.6592 0.4289; C 0.2045 0.5790 0.4341; C 0.3842 0.6778 0.4368; H 0.1131 0.5902 0.6751; H 0.1122 0.5363 0.5975; H 0.9382 0.5544 0.6530; H 0.8097 0.6466 0.6202; H 0.8644 0.6832 0.5244; H 0.9793 0.6880 0.6202; H 0.9381 0.5389 0.4670; H 0.8533 0.6009 0.4301; H 0.7808 0.5677 0.5262; H 0.5235 0.6068 0.5836; H 0.3493 0.5866 0.6373; H 0.4928 0.6239 0.6952; H 0.3171 0.6969 0.7412; H 0.1577 0.6609 0.6964; H 0.1904 0.7300 0.6660; H 0.4260 0.7585 0.5874; H 0.5758 0.7122 0.5577; H 0.5321 0.7229 0.6699; H 0.0795 0.6508 0.4358; H 0.2026 0.7111 0.5161; H 0.2608 0.5204 0.2341; H 0.4725 0.4888 0.3569; H 0.4640 0.6925 0.2194; H 0.7063 0.6504 0.3128; H 0.0605 0.5899 0.3099; H 0.4021 0.5394 0.5096; H 0.2257 0.7111 0.3312; H 0.6171 0.6434 0.4812"}, "gas": {"Os(C20H28)": {"search": "The learned potential OrbMol-v2 relaxed 16 shaken starts, with any groups turned, and no other isomer tried. DFT relaxed the shape that it has in the crystal's start, and the potential's lowest. They ended within 0.3 kJ/mol.", "ligand_atoms_at_bonding_distance": "Os has 10 C", "dipole_D": 1.48, "structure_Å": "Os 0.799 -0.866 0.517; C -1.729 1.397 -3.261; C -0.856 3.575 -2.248; C 0.658 1.988 -3.365; C -3.254 0.036 -0.223; C -3.434 2.517 -0.346; C -3.104 1.489 1.832; C -0.250 1.362 -1.115; C -1.130 1.502 0.248; C -0.600 2.075 -2.468; C -2.698 1.351 0.344; C 2.026 -1.693 -1.180; C 0.752 -2.357 -1.149; C 1.444 -0.203 2.549; C 0.351 -1.122 2.702; C 1.781 -0.285 -1.324; C -0.281 -1.356 -1.288; C 0.978 0.905 1.749; C -0.774 -0.596 1.976; C 0.341 -0.044 -1.345; C -0.396 0.664 1.339; H -2.707 1.449 -2.771; H -1.492 0.335 -3.431; H -1.830 1.877 -4.249; H -1.028 4.075 -3.215; H 0.030 4.045 -1.787; H -1.716 3.786 -1.605; H 0.895 0.951 -3.643; H 1.539 2.420 -2.862; H 0.487 2.558 -4.291; H -2.826 -0.850 0.263; H -3.064 -0.050 -1.303; H -4.346 0.002 -0.076; H -4.514 2.423 -0.151; H -3.304 2.542 -1.432; H -3.108 3.486 0.065; H -2.673 2.407 2.266; H -2.791 0.648 2.458; H -4.200 1.571 1.904; H 0.648 1.923 -0.792; H -0.973 2.560 0.540; H 3.002 -2.170 -1.142; H 0.589 -3.430 -1.092; H 2.425 -0.285 3.009; H 0.352 -2.035 3.291; H 2.541 0.494 -1.361; H -1.348 -1.558 -1.299; H 1.577 1.767 1.458; H -1.735 -1.094 1.906"}}}, "run_times": ["r²SCAN single point on a molecule, to choose its spin, in VASP (49 atoms): 100 s on 16 vCPUs (AMD EPYC).", "rev-vdW-DF2 relaxation of a crystal and its cell in VASP (392 atoms): 5,804 s on 32 vCPUs (AMD EPYC).", "single points on a crystal, up to r²SCAN+rVV10, in VASP (392 atoms): 1,477 s on 32 vCPUs (AMD EPYC).", "single points on a crystal, up to PBE0, in VASP (392 atoms): 9,043 s on 32 vCPUs (AMD EPYC).", "rev-vdW-DF2 single point on a molecule in its crystal's shape, in VASP (49 atoms): 95 s on 16 vCPUs (AMD EPYC).", "a search of a molecule's shapes, with the learned potential OrbMol-v2 (49 atoms): 103 s on 8 vCPUs (AMD EPYC).", "rev-vdW-DF2 relaxation of a molecule in VASP, 2 runs (49 atoms): 1,056 to 2,463 s each on 16 vCPUs (AMD EPYC, Intel Xeon).", "single points on a molecule, up to r²SCAN+rVV10, in VASP (49 atoms): 437 s on 16 vCPUs (AMD EPYC).", "single points on a molecule, up to PBE0, in VASP (49 atoms): 494 s on 16 vCPUs (AMD EPYC)."]}